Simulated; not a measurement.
{"formula": "Sr2Cu3", "space_group": "Cmcm", "property": "plasma frequency and Fermi velocity", "method": {"name": "r²SCAN", "program": "The DFT code and BoltzTraP2 26.3.1", "known_error": "In our tests on 28 metals, its plasma frequencies missed the measured ones by 13% in the median and were mostly too high, most of all in the magnets Fe and FeSn, at 1.7 and 2.6 times the measured."}, "notes": ["BoltzTraP2 interpolated the bands from 390 irreducible k-points. The sums over the Fermi surface are at 300 K, without spin–orbit coupling. The plasma frequency is Drude's, unscreened. All electrons are taken to have one mean free path λ, which isn't calculated. Correlations that make electrons heavier are left out."], "values": {"plasma_frequency_eV": 4.16, "rms_fermi_velocity_1e5_m_per_s": 6.01, "resistivity_times_mean_free_path_1e-16_ohm_m2": 18.6, "lowest_plasma_frequency_eV": 3.57, "highest_plasma_frequency_eV": 4.76, "resistivity_times_mean_free_path_along_best_axis_1e-16_ohm_m2": 14.7, "resistivity_times_mean_free_path_along_worst_axis_1e-16_ohm_m2": 24.3}, "structure": {"cell": {"a": 4.309, "b": 26.888, "c": 4.261}, "sites": [["Sr", "4c", 0, 0.0672, 0.25], ["Sr", "4c", 0, 0.8021, 0.25], ["Cu", "4c", 0, 0.3867, 0.25], ["Cu", "4c", 0, 0.4775, 0.25], ["Cu", "4c", 0, 0.6589, 0.25]], "relaxed_in": "r²SCAN", "starting_structure": "a calculated one from the Alexandria database"}, "ground_state": {"method": "r²SCAN", "program": "dft", "energy_above_hull_meV_per_atom": 41, "magnetic_order": "none"}, "notes_on_the_results": {"notes": ["The plasma frequency is 4.76 eV along c, 4.09 along b and 3.57 along a, with a root mean square of 4.16. On their own k-mesh, these sums have 0.45 states per eV and atom at the Fermi level.", "The resistivity times λ is 14.7 × 10⁻¹⁶ Ω m² along c, 19.1 along b and 24.3 along a, with a harmonic mean of 18.6."]}, "run_times": {"this_property": ["r²SCAN single point with band energies, 5 runs (10 atoms, 243 k-points): from 11 s (bands at 70 k-points) to 27 s (bands at 320 k-points) on 16 vCPUs (AMD EPYC), summing to 88 s.", "BoltzTraP2, band interpolation and Boltzmann transport, 3 runs (10 atoms, 6 bands): from 6 s (70 irreducible k-points) to 7 s (160 irreducible k-points) on 4 vCPUs (AMD EPYC), summing to 19 s.", "Together these used 25 vCPU-minutes."]}}